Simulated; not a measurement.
{"formula": "BaSrGa4O8", "space_group": "Imm2", "property": "Seebeck coefficient against doping and temperature", "of": {"carriers": "electrons"}, "method": {"name": "Boltzmann equation at a constant relaxation time, on r²SCAN's bands with spin–orbit coupling", "program": "The DFT code and BoltzTraP2 26.3.1", "known_error": "In our only tests with gaps over 1 eV in r²SCAN, on three oxides and TiCoSb, whose gaps reach 2.2 eV, it fell short of all 14 measured coefficients, typically by a third."}, "notes": ["BoltzTraP2 interpolated the bands from 106 k-points that symmetry leaves distinct, and misses further points near the edges by about 2 meV.", "Each mass is that of one parabolic band with as many electrons and the same conductivity or Seebeck coefficient.", "The values without an axis are for grains of all orientations side by side.", "While one sign of carrier conducts, the coefficient depends on how the relaxation time changes with energy, and not on its length. The second set of values has scattering in proportion to the density of states, which in doped crystals missed measurements by more, nearly always falling short, and sometimes had the wrong sign.", "The highest power factor is sought among the dopings of 10¹⁷ to 10²¹ per cm³ that give the coefficient the carriers' own sign, and leave the Fermi level within 0.5 eV of the gap.", "Doping only moves the Fermi level in the static crystal's bands, which is crude at 10²¹ per cm³. Phonon drag and polarons are left out, and whether the crystal can be so doped or so heated isn't calculated.", "The remaining notes are on the crystal's structure and ground state.", "The gap in r²SCAN is typically 20 to 30% too narrow, by our tests."], "caution": "Some of these results are doubtful; see the notes after them.", "structure": {"cell": {"a": 8.446, "b": 9.281, "c": 5.239}, "sites": [["Ba", "2a", 0, 0, 0], ["Sr", "2b", 0, 0.5, 0.4354], ["Ga", "8e", 0.2068, 0.3324, 0.9613], ["O", "4c", 0.2026, 0, 0.5822], ["O", "4d", 0, 0.3223, 0.0701], ["O", "8e", 0.2131, 0.3319, 0.6098]], "relaxed_in": "r²SCAN", "starting_structure": "a calculated one, made by putting other elements into a structure from the Materials Project or the Crystallography Open Database and relaxing it with the learned potential PET-OMat"}, "values": {"net_doping_per_cm3": [1e+18, 1e+19, 1e+20, 1e+21], "seebeck_coefficient_microvolt_per_K": {"300 K": [-366, -180, -53, null], "600 K": [-457, -263, -100, null], "900 K": [-511, -315, -138, null]}, "seebeck_coefficient_with_scattering_by_density_of_states_microvolt_per_K": {"300 K": [-317, -139, -31, null], "600 K": [-407, -216, -65, null], "900 K": [-459, -264, -95, null]}, "seebeck_coefficient_by_axis_microvolt_per_K": {"a": {"300 K": [-366, -179, -52, null], "600 K": [-456, -262, -99, null], "900 K": [-510, -314, -137, null]}, "b": {"300 K": [-366, -180, -53, null], "600 K": [-457, -263, -100, null], "900 K": [-511, -315, -138, null]}, "c": {"300 K": [-366, -180, -53, null], "600 K": [-457, -263, -100, null], "900 K": [-511, -315, -138, null]}}, "conductivity_over_relaxation_time_1e18_per_ohm_m_s": {"300 K": [0.074, 0.74, 6.9, null], "600 K": [0.072, 0.72, 6.8, null], "900 K": [0.07, 0.69, 6.6, null]}, "conductivity_over_relaxation_time_by_axis_1e18_per_ohm_m_s": {"a": {"300 K": [0.067, 0.66, 6.2, null], "600 K": [0.064, 0.64, 6.1, null], "900 K": [0.062, 0.62, 5.9, null]}, "b": {"300 K": [0.076, 0.76, 7.1, null], "600 K": [0.074, 0.73, 7.0, null], "900 K": [0.072, 0.71, 6.8, null]}, "c": {"300 K": [0.08, 0.79, 7.4, null], "600 K": [0.078, 0.77, 7.3, null], "900 K": [0.075, 0.75, 7.2, null]}}, "fermi_level_above_the_conduction_band_bottom_eV": {"300 K": [-0.04, 0.03, 0.2, null], "600 K": [-0.14, -0.02, 0.19, null], "900 K": [-0.27, -0.08, 0.17, null]}, "conductivity_mass_in_electron_masses": {"300 K": [0.38, 0.38, 0.41, null], "600 K": [0.39, 0.39, 0.42, null], "900 K": [0.4, 0.41, 0.43, null]}, "seebeck_mass_in_electron_masses": {"300 K": [0.37, 0.37, 0.38, null], "600 K": [0.38, 0.38, 0.39, null], "900 K": [0.38, 0.38, 0.39, null]}, "highest_power_factor_over_relaxation_time_1e10_W_per_m_K2_s": {"300 K": 2.5, "600 K": 7.0, "900 K": 13}, "doping_at_that_power_factor_per_cm3": {"300 K": 2e+19, "600 K": 6e+19, "900 K": 1e+20}, "seebeck_coefficient_at_that_power_factor_microvolt_per_K": {"300 K": -129, "600 K": -131, "900 K": -135}, "gap_of_these_bands_eV": 3.86}, "ground_state": {"method": "r²SCAN", "program": "dft", "energy_above_hull_meV_per_atom": 0, "magnetic_order": "none"}, "notes_on_the_results": {"notes": ["The bands have a gap of 3.86 eV, against a gap of 3.86 eV without spin–orbit coupling.", "Within 0.3 eV of their bottom, the conduction bands have minima at Γ (one valley).", "A null Seebeck coefficient at one doping is where the Fermi level would lie over 0.5 eV beyond the gap, which wasn't calculated."]}, "run_times": {"this_property": ["r²SCAN+SOC single point with band energies, 3 runs (14 atoms, 45 k-points): from 17 s (bands at 29 k-points) to 30 s (bands at 63 k-points) on 16 vCPUs (AMD EPYC), summing to 68 s.", "BoltzTraP2, band interpolation and Boltzmann transport (14 atoms, 26 bands, 106 irreducible k-points): 6 s on 4 vCPUs (AMD EPYC).", "BoltzTraP2, band interpolation and search for valleys (14 atoms, 26 bands, 106 irreducible k-points): 3 s on 4 vCPUs (AMD EPYC).", "Together these used 19 vCPU-minutes."]}}